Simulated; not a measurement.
{"formula": "CaRh2TeO6", "space_group": "R3", "property": "band gap", "method": {"name": "HSE06, without phonons or spin–orbit coupling, but for the values that name the coupling", "program": "dft", "known_error": "In our tests on 13 compounds of Ru, Rh or Os without moments, to which it gave under 2.3 eV, HSE06's gap was always wider than the measured one, by 0.35 eV on average."}, "notes": ["HSE06's band edges were sought on its k-mesh, at points where the ground state's bands lie at or near their edges, and where its own levels pointed to a narrower gap. So a place that symmetry doesn't fix is usually taken from those bands, and is only rough.", "The change that spin–orbit coupling makes to the gap is from HSE06 made self-consistent with it.", "Coordinates of k are in the reciprocal axes of the conventional cell."], "values": {"band_gap_eV": 1.97, "gap_type": "indirect", "valence_top_at": "zone-boundary point k = (0.5, 0, 0.5)", "conduction_bottom_at": "near k = (0, 0, 0.27)", "least_direct_gap_eV": 2.47, "least_direct_gap_at": "near k = (0, 0.2, 0.4)", "band_gap_with_spin_orbit_eV": 1.93, "least_direct_gap_with_spin_orbit_eV": 2.43}, "structure": {"cell": {"a": 5.561, "c": 13.295}, "sites": [["Ca", "3a", 0, 0, 0], ["Rh", "3a", 0, 0, 0.2272], ["Rh", "3a", 0, 0, 0.7326], ["Te", "3a", 0, 0, 0.5141], ["O", "9b", 0.0642, 0.3481, 0.8072], ["O", "9b", 0.0928, 0.7133, 0.2912]], "relaxed_in": "r²SCAN", "starting_structure": "a calculated one from the Alexandria database"}, "ground_state": {"method": "r²SCAN", "program": "dft", "energy_above_hull_meV_per_atom": 103, "band_gap_eV": 0.86, "band_gap_with_spin_orbit_eV": 0.81, "magnetic_order": "none"}, "run_times": {"this_property": ["HSE06 single point with band energies, 2 runs (10 atoms): 13 s (3×3×3 k-mesh, bands at 4 k-points) and 27 s (5×5×5 k-mesh, bands at 5 k-points) on 16 vCPUs (AMD EPYC).", "HSE06+SOC single point with band energies (10 atoms, 3×3×3 k-mesh, bands at 4 k-points): 76 s on 16 vCPUs (AMD EPYC).", "Together these used 31 vCPU-minutes."]}}